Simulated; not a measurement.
{"formula": "SrTe3S6", "space_group": "Cmc2_1", "property": "band gap under pressure", "method": {"name": "r²SCAN+rVV10, from cells of slightly less and more volume with the shape and atoms relaxed, at 0 K", "program": "dft", "known_error": "In our tests of r²SCAN on nine mostly stiff crystals without moments, the gap's dE/d ln V was on average 1.0 eV from the measured one and its dE/dP 7 meV per GPa, though a soft crystal's error per GPa can be many times that."}, "notes": ["The slopes leave out spin–orbit coupling, which can change them.", "The remaining notes are on the crystal's structure and ground state.", "Without spin–orbit coupling, a narrow gap in r²SCAN+rVV10 of a compound of Sb, Te, Hg or Tl can be too wide as well as too narrow."], "caution": "Some of these results are doubtful; see the notes after them.", "structure": {"cell": {"a": 10.188, "b": 14.487, "c": 7.084}, "sites": [["Sr", "4a", 0, 0.2288, 0], ["Te", "4a", 0, 0.0536, 0.398], ["Te", "8b", 0.1713, 0.4249, 0.6768], ["S", "4a", 0, 0.3159, 0.5465], ["S", "4a", 0, 0.4327, 0.9666], ["S", "8b", 0.1728, 0.0688, 0.8665], ["S", "8b", 0.2078, 0.1954, 0.3229]], "relaxed_in": "r²SCAN+rVV10", "starting_structure": "a calculated one from the Alexandria database"}, "values": {"gap_slope_with_pressure_meV_per_GPa": -66.5, "gap_slope_with_log_volume_eV": 1.6, "least_direct_gap_slope_with_log_volume_eV": 1.1, "hydrostatic_bulk_modulus_GPa": 24.1}, "ground_state": {"method": "r²SCAN+rVV10", "program": "dft", "energy_above_hull_meV_per_atom": 79, "band_gap_eV": 0.73, "band_gap_with_spin_orbit_eV": 0.63, "magnetic_order": "none"}, "notes_on_the_results": {"notes": ["With 2% less and more volume (steps of 0.02 in ln V), and the shape and atoms relaxed, the pressure changes by +0.52 and −0.44 GPa, which is a bulk modulus of 24.1 GPa. Each 1% of volume changes a by 0.11%, b by 0.26% and c by 0.63%.", "The r²SCAN+rVV10 gap changes by −29 meV when squeezed and by +35 meV when stretched, so dE/d ln V is 1.60 eV and dE/dP is −66.5 meV per GPa.", "The least direct gap changes by −23 meV when squeezed and by +20 meV when stretched, so its dE/d ln V is 1.10 eV and its dE/dP is −45.5 meV per GPa.", "Its elastic constants didn't settle whether the structure is mechanically stable, and these results are for it with its symmetry kept."]}, "run_times": {"this_property": ["r²SCAN+rVV10 relaxation in a fixed cell, 8 runs (20 atoms, 90 k-points): from 38 s (4 steps) to 2.5 min (7 steps) on 16 vCPUs (Intel Xeon), summing to 10 min.", "r²SCAN+rVV10 single point with band energies, 3 runs (20 atoms, 54 k-points): from 22 s (bands at 34 k-points) to 28 s (bands at 28 k-points) on 16 vCPUs (Intel Xeon), summing to 73 s.", "Together these used 3.1 vCPU-hours."]}}